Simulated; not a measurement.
{"formula": "IrPt4Zn5", "space_group": "P4/mmm", "property": "relaxed structure and formation energy", "method": {"name": "r²SCAN", "program": "our DFT code", "known_error": "On alloys and other crystals with few anions or none in our tests, it missed measured formation enthalpies by 0.05 eV per atom and volumes by 1.5% on average. Its competing phases and elements may have used any of our builds. Put on one zero, their energies agreed within 0.13 meV per atom in nine of ten, but about one magnetic run in fifty ended in another state."}, "notes": ["A learned potential took the relaxation's first steps, and DFT finished it. No distortion of lower symmetry was looked for, except any that an order of spins or orbitals brings, so the crystal may be unstable against one.", "The values with spin–orbit coupling rest on a further run, with no atom moved. All the others leave it out. In our tests on six compounds, our DFT code and VASP differed by 0.01 eV per atom on average in the coupling's effect on the formation energy.", "The hull is built from a list of measured and predicted phases of these elements, in the same method. Most of those were relaxed by a learned potential and then loosely by DFT, which in a few left the potential's cell as it was.", "In our tests the cohesive energies of 22 transition metals missed by 0.4 eV per atom on average, and a compound carries its elements' errors in proportion.", "The states at the Fermi level are averaged over about 0.1 eV.", "A label such as Pt1 counts that element's sites, in the structure's order.", "The formation energy is relative to fcc Ir, fcc Pt and hcp Zn.", "Our list of phases has no other structure of this formula, so none was compared."], "structure": {"cell": {"a": 2.861, "c": 17.165}, "sites": [["Ir", "1a", 0, 0, 0], ["Pt", "2g", 0, 0, 0.198], ["Pt", "2g", 0, 0, 0.3993], ["Zn", "1d", 0.5, 0.5, 0.5], ["Zn", "2h", 0.5, 0.5, 0.0968], ["Zn", "2h", 0.5, 0.5, 0.298]], "relaxed_in": "r²SCAN", "before_relaxation": {"source": "a calculated one from the Alexandria database", "space_group": "P4/mmm", "cell": {"a": 2.886, "c": 17.421}, "sites": [["Ir", "1a", 0, 0, 0], ["Pt", "2g", 0, 0, 0.1979], ["Pt", "2g", 0, 0, 0.3992], ["Zn", "1d", 0.5, 0.5, 0.5], ["Zn", "2h", 0.5, 0.5, 0.0967], ["Zn", "2h", 0.5, 0.5, 0.2979]]}}, "values": {"formation_energy_eV_per_atom": -0.532, "energy_above_hull_meV_per_atom": 22, "cohesive_energy_eV_per_atom": 4.25, "band_gap_eV": 0.0, "states_at_fermi_level_per_eV_per_atom": 0.28, "unenhanced_sommerfeld_coefficient_mJ_per_K2_per_mol_of_atoms": 0.66, "density_g_per_cm3": 15.36, "volume_Å3_per_atom": 14.05, "magnetic_order": "none", "formation_energy_with_spin_orbit_eV_per_atom": -0.504, "band_gap_with_spin_orbit_eV": 0.0, "states_at_fermi_level_with_spin_orbit_per_eV_per_atom": 0.28, "dimensions_of_bonding": 3, "is_polar": false, "nearest_neighbours_Å": {"Ir–Zn": 2.62, "Pt–Zn": 2.65}, "neighbours": {"Ir": "8 Zn at 2.62 Å and 4 Ir at 2.86 Å [cuboctahedron]", "Pt1": "8 Zn (4 at 2.65 and 4 at 2.67 Å) and 4 Pt at 2.86 Å [cuboctahedron]", "Pt2": "8 Zn (4 at 2.66 and 4 at 2.67 Å) and 4 Pt at 2.86 Å [cuboctahedron]", "Zn1": "8 Pt at 2.66 Å and 4 Zn at 2.86 Å [cuboctahedron]", "Zn2": "4 Ir at 2.62 Å, 4 Pt at 2.67 Å and 4 Zn at 2.86 Å [cuboctahedron]", "Zn3": "8 Pt (4 at 2.65 and 4 at 2.67 Å) and 4 Zn at 2.86 Å [cuboctahedron]"}, "shortest_distances_of_other_pairs_Å": {"Ir–Pt": 3.4}, "lowest_mixture_of_other_formulas": [{"formula": "PtZn", "space_group": "P4/mmm", "share_of_atoms": 0.8, "formation_energy_eV_per_atom": -0.632, "structure_is_from": "the Materials Project"}, {"formula": "IrZn", "space_group": "C2/m", "share_of_atoms": 0.2, "formation_energy_eV_per_atom": -0.24, "structure_is_from": "OQMD"}], "energy_above_that_mixture_meV_per_atom": 22}, "notes_on_the_results": {"notes": ["No lower state came from starting with parallel or opposed spins."]}, "run_times": {"relaxation_and_ground_state": ["The learned potential PET-MAD, first guess at the structure, which DFT may not use (10 atoms): 16 s on 4 vCPUs (AMD EPYC).", "Our DFT code, r²SCAN single point, 8 runs: from 8 s (10 atoms, 64 k-points, spin-polarised) to 27 s (20 atoms, 121 k-points, spin-polarised, light settings) on 4 vCPUs (AMD EPYC), summing to 1.9 min.", "Our DFT code, r²SCAN single point, 3 runs (20 atoms, 144 k-points, spin-polarised, light settings): 10 to 16 s each on 16 vCPUs (AMD EPYC), summing to 38 s.", "Our DFT code, r²SCAN relaxation, 2 runs (10 atoms): 11 s (324 k-points, 6 steps) and 13 s (576 k-points, 5 steps) on 16 vCPUs (AMD EPYC).", "Our DFT code, r²SCAN single point with band energies (10 atoms, 392 k-points, bands at 175 k-points): 10 s on 16 vCPUs (AMD EPYC).", "Our DFT code, r²SCAN single point with density of states (10 atoms, 162 k-points, 1,296-point k-mesh for the density of states): 20 s on 4 vCPUs (AMD EPYC).", "Our DFT code, r²SCAN+SOC single point with density of states (10 atoms, 162 k-points, 1,296-point k-mesh for the density of states): 27 s on 16 vCPUs (AMD EPYC).", "Together these used 37 vCPU-minutes."]}}